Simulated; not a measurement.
{"formula": "Ti2Co2IrPtAl2", "space_group": "P-4m2", "property": "relaxed structure and formation energy", "method": {"name": "r²SCAN", "program": "dft", "known_error": "On magnetic metals in our tests, it missed measured formation enthalpies by 0.08 eV per atom and volumes by 2% on average. Its competing phases and elements may have used any of our builds. Put on one zero, their energies agreed within 0.13 meV per atom in nine of ten, but about one magnetic run in fifty ended in another state."}, "notes": ["A learned potential took the relaxation's first steps, and DFT finished it. No distortion of lower symmetry was looked for, except any that an order of spins or orbitals brings, so the crystal may be unstable against one.", "The values with spin–orbit coupling rest on a further run, with no atom moved and the spins started along c. All the others leave it out.", "The hull is built from a list of measured and predicted phases of these elements, in the same method. Most of those were relaxed by a learned potential and then loosely by DFT, which in a few left the potential's cell as it was.", "In our tests the cohesive energies of 22 transition metals missed by 0.4 eV per atom on average, and a compound carries its elements' errors in proportion.", "The states at the Fermi level are averaged over about 0.1 eV.", "A label such as Co1 counts that element's sites, in the structure's order.", "Our list of phases has no other structure of this formula, so none was compared.", "r²SCAN puts the magnetic metals Cr, Fe and Co too low in energy beside many of their compounds, so one that has been made can seem unstable, most of all where that element is among its competing phases. In our tests, the formation energies of CoSb, Co₂P, Zr₂Co, HfCo₂, FeGe, FeSi and Cr₃Si lay about 0.1 to 0.2 eV per atom above measured ones, but those of Pt's alloys with Cr or Fe (CrPt₃, FePt, FePt₃ and Fe₃Pt) lay about as far below.", "r²SCAN can give a metal moments that are too large, or that the real one lacks, and can choose the wrong order."], "caution": "Some of these results are doubtful; see the notes after them.", "values": {"formation_energy_eV_per_atom": -0.894, "energy_above_hull_meV_per_atom": 0, "cohesive_energy_eV_per_atom": 5.74, "band_gap_eV": 0.0, "states_at_fermi_level_per_eV_per_atom": 0.35, "unenhanced_sommerfeld_coefficient_mJ_per_K2_per_mol_of_atoms": 0.81, "density_g_per_cm3": 9.92, "volume_Å3_per_atom": 13.71, "magnetic_order": "ferrimagnetic", "kind_of_order_is_decided_in_this_method": false, "net_moment_μB_per_formula_unit": 0.12, "formation_energy_with_spin_orbit_eV_per_atom": -0.889, "band_gap_with_spin_orbit_eV": 0.0, "states_at_fermi_level_with_spin_orbit_per_eV_per_atom": 0.34, "dimensions_of_bonding": 3, "is_polar": false, "nearest_neighbours_Å": {"Ti–Co": 2.59, "Ti–Ir": 2.59, "Co–Al": 2.61, "Pt–Al": 2.62}, "neighbours": {"Ti": "4 Co (2 at 2.59 and 2 at 2.63 Å), 2 Ir at 2.59 Å, 2 Pt at 2.63 Å and 6 Al (1 at 2.97, 4 at 3.01 and 1 at 3.06 Å)", "Co1": "4 Ti at 2.59 Å, 4 Al at 2.61 Å, 4 Ir at 3.01 Å and 2 Pt at 3.02 Å", "Co2": "4 Al at 2.62 Å, 4 Ti at 2.63 Å, 4 Pt at 3.01 Å and 2 Ir at 3.02 Å", "Ir": "4 Ti at 2.59 Å, 4 Al at 2.61 Å and 6 Co (4 at 3.01 and 2 at 3.02 Å)", "Pt": "4 Al at 2.62 Å, 4 Ti at 2.63 Å and 6 Co (4 at 3.01 and 2 at 3.02 Å)", "Al": "4 Co (2 at 2.61 and 2 at 2.62 Å), 2 Ir at 2.61 Å, 2 Pt at 2.62 Å and 6 Ti (1 at 2.97, 4 at 3.01 and 1 at 3.06 Å)"}, "lowest_mixture_of_other_formulas": [{"formula": "TiCoIrAl", "space_group": "F-43m", "share_of_atoms": 0.5, "formation_energy_eV_per_atom": -0.901, "structure_is_from": "Alexandria"}, {"formula": "Co2TiAl", "space_group": "Fm-3m", "share_of_atoms": 0.25, "formation_energy_eV_per_atom": -0.604, "structure_is_from": "the Materials Project"}, {"formula": "PtAl", "space_group": "P2_13", "share_of_atoms": 0.125, "formation_energy_eV_per_atom": -1.11, "structure_is_from": "the Materials Project"}, {"formula": "TiPt", "space_group": "P2_1/m", "share_of_atoms": 0.125, "formation_energy_eV_per_atom": -1.005, "structure_is_by_analogy": true}], "energy_above_that_mixture_meV_per_atom": -28}, "structure": {"cell": {"a": 4.264, "c": 6.033}, "sites": [["Ti", "2g", 0, 0.5, 0.2445], ["Co", "1a", 0, 0, 0], ["Co", "1c", 0.5, 0.5, 0.5], ["Ir", "1b", 0.5, 0.5, 0], ["Pt", "1d", 0, 0, 0.5], ["Al", "2g", 0, 0.5, 0.7515]], "relaxed_in": "r²SCAN", "before_relaxation": {"source": "a calculated one from the Open Quantum Materials Database", "space_group": "P-4m2", "cell": {"a": 4.275, "c": 6.041}, "sites": [["Ti", "2g", 0, 0.5, 0.2452], ["Co", "1a", 0, 0, 0], ["Co", "1c", 0.5, 0.5, 0.5], ["Ir", "1b", 0.5, 0.5, 0], ["Pt", "1d", 0, 0, 0.5], ["Al", "2g", 0, 0.5, 0.7512]]}}, "notes_on_the_results": {"notes": ["The formation energy is relative to ω-Ti (lower in r²SCAN than its usual form), ferromagnetic fcc Co (lower in r²SCAN than its usual form), fcc Ir, fcc Pt and fcc Al.", "The magnetic order is undecided, since the lowest states are too close to rank with confidence."]}, "run_times": {"relaxation_and_ground_state": ["The learned potential PET-OMat, first guess at the structure, which DFT may not use (8 atoms): 12 s on 4 vCPUs (AMD EPYC).", "r²SCAN single point, 9 runs: from 9 s (8 atoms, 256 k-points, light settings) to 43 s (16 atoms, 128 k-points, spin-polarised, light settings) on 4 vCPUs (AMD EPYC), summing to 4.0 min.", "r²SCAN single point, 7 runs (spin-polarised): from 13 s (16 atoms, 128 k-points, light settings) to 53 s (16 atoms, 384 k-points) on 16 vCPUs (AMD EPYC), summing to 3.0 min.", "r²SCAN relaxation, 2 runs (spin-polarised, 5 steps): 13 s (8 atoms, 360 k-points) and 32 s (16 atoms, 180 k-points) on 16 vCPUs (AMD EPYC).", "r²SCAN single point with band energies (8 atoms, 768 k-points, bands at 193 k-points, spin-polarised): 25 s on 16 vCPUs (AMD EPYC).", "r²SCAN single point with density of states (8 atoms, 245 k-points, 1,960-point k-mesh for the density of states, spin-polarised): 15 s on 16 vCPUs (AMD EPYC).", "r²SCAN+SOC single point with density of states (8 atoms, 245 k-points, 1,960-point k-mesh for the density of states): 28 s on 16 vCPUs (AMD EPYC).", "Together these used 95 vCPU-minutes."]}}